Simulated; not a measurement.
{"formula": "Na3Bi2Cl9", "space_group": "P321", "property": "spin–orbit splittings at the band edges", "method": {"name": "r²SCAN with spin–orbit coupling", "program": "dft", "known_error": "In our tests on 11 semiconductors with no atom heavier than tellurium, r²SCAN's split-off energies were typically 5% under the measured ones (in Carrier and Wei, arXiv:cond-mat/0403409), while its gaps are usually too narrow, and its spin splittings have had only one test against measurement (Sakano et al., arXiv:1205.3005)."}, "notes": ["The bands, and so the gap, were made self-consistent with spin–orbit coupling, with no atom moved.", "Coordinates of k are in the reciprocal axes of the conventional cell.", "The remaining notes are on the crystal's structure and ground state.", "Without spin–orbit coupling, the gap in r²SCAN+rVV10 of a compound of Pb, Bi or Po can be far wider than the real one, as it is in PbTe and Bi₂Te₃.", "With spin–orbit coupling a gap in r²SCAN+rVV10 is usually too narrow, so it needn't be nearer the real one than the gap without."], "structure": {"cell": {"a": 7.028, "c": 9.875}, "sites": [["Na", "1a", 0, 0, 0], ["Na", "2d", "1/3", "2/3", 0.4445], ["Bi", "2d", "1/3", "2/3", 0.825], ["Cl", "3e", 0.3666, 0, 0], ["Cl", "6g", 0.0441, 0.6896, 0.6716]], "relaxed_in": "r²SCAN+rVV10", "starting_structure": "a guess, made by putting other elements into another crystal's structure, and relaxing or resizing it with learned potentials"}, "values": {"r²SCAN_gap_without_the_coupling_eV": 3.71, "r²SCAN_gap_with_the_coupling_eV": 2.54, "valence_top_at": "Γ", "conduction_bottom_at": "near k = (0, 0, 0.37)", "valence_spin_splitting_meV": 0, "valence_spin_splitting_coefficient_α_eV_Å": "under 0.05", "conduction_spin_splitting_meV": 110, "conduction_spin_splitting_coefficient_α_eV_Å": 0.76}, "ground_state": {"method": "r²SCAN+rVV10", "program": "dft", "energy_above_hull_meV_per_atom": 74, "magnetic_order": "none"}, "notes_on_the_results": {"notes": ["Without the coupling, neither edge is a threefold level that lies clear of the other bands, so no split-off energy is given.", "Spins at the valence edge: the band's two branches lie within 1 meV of each other. Near Γ they have no splitting that is linear in k, or one with a coefficient under 0.05 eV Å. The fit gives about 0.044, which is too small to be resolved here.", "Spins at the conduction edge: the band's two branches lie 111 meV apart. The edge lies 0.080 Å⁻¹ from A, where time reversal makes them meet, and 34 meV lower than the band there. Near A they part by 2αk, with a linear coefficient α of 0.76 eV Å along [0 0 1] and 0.40 across it. The spins keep mostly to one axis, along [0 0 1]. Their component along it makes up 97% of their squared length, with each direction of k weighted by its splitting squared. But the spin–orbit field that splits the branches keeps less to one axis than the spins do, since they follow it more fully along some axes than along others. The field's share, which is the largest α² over the sum of α² along α's three principal axes, is 64%, and counts as the overall share. Rashba's pattern makes up 0% of the spins' squared length, with the same weights."]}, "run_times": {"this_property": ["r²SCAN single point, 2 runs (14 atoms): 6 s (36 k-points) and 11 s (108 k-points) on 4 vCPUs (AMD EPYC).", "r²SCAN single point with band energies, 3 runs (14 atoms, 36 k-points): from 7 s (bands at 7 k-points) to 13 s (bands at 25 k-points) on 4 vCPUs (AMD EPYC), summing to 31 s.", "r²SCAN+SOC single point with band energies (14 atoms, 36 k-points, with a search for the band edges over many further k-points): 22 s on 16 vCPUs (AMD EPYC).", "Together these used 9.1 vCPU-minutes."]}}